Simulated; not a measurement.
{"formula": "CsTlCo2Br8", "space_group": "P-1", "property": "effective masses", "method": {"name": "r²SCAN+U+rVV10 without spin–orbit coupling or phonons, as the bare bands' conductivity masses, averaged over each edge's carriers at 300 K", "program": "The DFT code and BoltzTraP2 26.3.1"}, "notes": ["A carrier's mass is the harmonic mean over directions.", "The distance to the next band is the least at one k-point, among the states within 0.1 eV of the edge.", "Spin–orbit coupling on its heavy atoms can change the masses markedly.", "The moments are held in their order, which a real crystal may have lost at 300 K. Another order, even of nearly the same energy, can halve or double a heavy mass.", "These masses can depend strongly on the U, and with the same U two codes differed by a quarter in one of our tests. Real carriers in such a crystal may hop as small polarons, which are left out.", "The remaining notes are on the crystal's structure and ground state.", "In our tests on five chlorides and bromides, the gap in r²SCAN with a U was up to 1.5 eV too narrow.", "r²SCAN+U+rVV10 can choose the wrong magnetic order, or give one to a crystal that really has none.", "With a U, an order of the d orbitals can distort a crystal far more than it really does."], "caution": "Some of these results are doubtful; see the notes after them.", "structure": {"cell": {"a": 6.858, "b": 6.975, "c": 10.481, "alpha": 71.64, "beta": 70.93, "gamma": 61.22}, "sites": [["Cs", "1a", 0, 0, 0], ["Tl", "1h", 0.5, 0.5, 0.5], ["Co", "2i", 0.2647, 0.2526, 0.23], ["Br", "2i", 0.0457, 0.437, 0.6919], ["Br", "2i", 0.1849, 0.9411, 0.3134], ["Br", "2i", 0.3324, 0.3376, 0.9921], ["Br", "2i", 0.4235, 0.837, 0.6839]], "relaxed_in": "r²SCAN+U+rVV10 (U = 2.3 eV on Co)", "starting_structure": "a calculated one from the Alexandria database"}, "values": {"electron_mass_mₑ": 22, "electron_masses_by_direction_mₑ": {"at 14° from b": 13, "at 24° from [10−1]": 27, "at 8° from [1−11]": 43}, "electron_density_of_states_mass_mₑ": 9.4, "effective_density_of_conduction_states_at_300_K_per_cm3": 7.2e+20, "distance_to_the_next_conduction_band_of_its_spin_eV": 0.0, "hole_mass_mₑ": 4.1, "hole_masses_by_direction_mₑ": {"at 2° from [110]": 2.7, "at 15° from [1−10]": 3.9, "at 15° from the normal to the ab plane": 9.6}, "hole_density_of_states_mass_mₑ": 6.3, "effective_density_of_valence_states_at_300_K_per_cm3": 4e+20, "distance_to_the_next_valence_band_of_its_spin_eV": 0.0}, "ground_state": {"method": "r²SCAN+U+rVV10", "program": "dft", "energy_above_hull_meV_per_atom": 160, "magnetic_order": "antiferromagnetic"}, "notes_on_the_results": {"notes": ["HSE06 puts a band edge in another valley, so the masses may differ from these.", "The gap of these bands, 1.02 eV, is well under HSE06's, 1.71, but HSE06 can overstate the gaps of such compounds, so either may be the nearer.", "The magnetic cell is twice as large as the crystal's primitive cell. That folds the bands, so the next band can be the same one, brought from another wavevector.", "The remaining notes are on the crystal's structure and ground state.", "The crystal's relaxation began in space group R-3 with 12 atoms in the primitive cell, and didn't keep that symmetry."], "on_the_method": {"known_error": "We have no test on magnets or on bands as narrow as its electrons' and holes', whose masses depend strongly on the functional and the U, and whose real carriers often hop as small polarons."}}, "run_times": {"this_property": ["r²SCAN+U+rVV10 single point with band energies, 6 runs (24 atoms, 54 k-points, spin-polarised): from 60 s (bands at 1 k-point) to 4.6 min (bands at 320 k-points) on 16 vCPUs (Intel Xeon), summing to 19 min.", "BoltzTraP2, band interpolation and Boltzmann transport (24 atoms, 22 bands, 551 irreducible k-points): 9 s on 4 vCPUs (Intel Xeon).", "Together these used 5.0 vCPU-hours."]}}